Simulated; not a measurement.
{"formula": "SrPd4Cu2Ga", "space_group": "R-3m", "property": "plasma frequency and Fermi velocity", "method": {"name": "r²SCAN", "program": "The DFT code and BoltzTraP2 26.3.1", "known_error": "In our tests on 28 metals, its plasma frequencies missed the measured ones by 13% in the median and were mostly too high, most of all in the magnets Fe and FeSn, at 1.7 and 2.6 times the measured."}, "notes": ["BoltzTraP2 interpolated the bands from 1118 irreducible k-points. The sums over the Fermi surface are at 300 K, without spin–orbit coupling. The plasma frequency is Drude's, unscreened. All electrons are taken to have one mean free path λ, which isn't calculated. Correlations that make electrons heavier are left out."], "structure": {"cell": {"a": 4.256, "c": 26.251}, "sites": [["Sr", "3a", 0, 0, 0], ["Pd", "6c", 0, 0, 0.133], ["Pd", "6c", 0, 0, 0.4073], ["Cu", "6c", 0, 0, 0.2388], ["Ga", "3b", 0, 0, 0.5]], "relaxed_in": "r²SCAN", "starting_structure": "a calculated one from the Alexandria database"}, "values": {"plasma_frequency_eV": 4.07, "rms_fermi_velocity_1e5_m_per_s": 6.32, "resistivity_times_mean_free_path_1e-16_ohm_m2": 19.7, "lowest_plasma_frequency_eV": 3.03, "highest_plasma_frequency_eV": 4.5, "resistivity_times_mean_free_path_along_best_axis_1e-16_ohm_m2": 16.7, "resistivity_times_mean_free_path_along_worst_axis_1e-16_ohm_m2": 30.8}, "ground_state": {"method": "r²SCAN", "program": "dft", "energy_above_hull_meV_per_atom": 105, "magnetic_order": "none"}, "notes_on_the_results": {"notes": ["The plasma frequency is 4.50 eV in the ab plane and 3.03 along c, with a root mean square of 4.07. On their own k-mesh, these sums have 0.27 states per eV and atom at the Fermi level.", "The resistivity times λ is 16.7 × 10⁻¹⁶ Ω m² in the ab plane and 30.8 along c, with a harmonic mean of 19.7."]}, "run_times": {"this_property": ["r²SCAN single point with band energies (8 atoms, 392 k-points, bands at 66 k-points): 26 s on 4 vCPUs (Intel Xeon).", "r²SCAN single point with band energies, 6 runs (8 atoms, 392 k-points): from 6 s (bands at 169 k-points) to 27 s (bands at 438 k-points) on 16 vCPUs, summing to 86 s.", "BoltzTraP2, band interpolation and Boltzmann transport, 4 runs (8 atoms): from 7 s (3 bands, 66 irreducible k-points) to 15 s (4 bands, 1,118 irreducible k-points) on 4 vCPUs (AMD EPYC), summing to 39 s.", "Together these used 27 vCPU-minutes."]}}